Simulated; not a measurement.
{"formula": "Ca2PdO4", "space_group": "Pbam", "property": "point defect", "of": {"defect": "C on O's site", "site": ["O", "4g", 0.213, 0.0488, 0]}, "method": {"name": "HSE06 supercell at one k-point, with the atoms held where r²SCAN left them after a search in PBEsol, and corrected for its size", "program": "VASP 6.6.1, with our DFT code for the band gap and the permittivities, and pydefect 0.10.1 for the correction"}, "notes": ["Charges from 0 to −2 were calculated, in a supercell of 84 atoms whose images lie 11.0 Å apart. There, at one mean-value k-point, away from Γ, VASP relaxed eleven defect structures with PBEsol, and then, with r²SCAN, the best at each charge that the defect held. A relaxation stops, often at its first step in the second functional, once it is predicted to gain under 4 meV more in the first or 8 meV in the second, and that gain is counted. One that runs out of steps may have up to 50 meV left. The size correction (after Kumagai and Oba) uses a static permittivity of 11.3 to 13.7 by axis. Of two sites it is on the one that is lowest at a charge of −2, by 3.16 eV in PBEsol. Its other charges were started only there, and on another site its levels may differ.", "In such a compound of Pd, HSE06's gap may be too wide as well as too narrow, and the levels' depths err with it."], "caution": "Some of these results are doubtful; see the notes after them.", "values": {"host_band_gap_eV": 2.44, "stable_charges": null, "transition_levels": [{"charges": "0/-1", "above_valence_band_eV": null, "below_conduction_band_eV": null}, {"charges": "-1/-2", "above_valence_band_eV": null, "below_conduction_band_eV": null}]}, "structure": {"cell": {"a": 5.756, "b": 9.422, "c": 3.204}, "sites": [["Ca", "4g", 0.0825, 0.3151, 0], ["Pd", "2b", 0, 0, 0.5], ["O", "4g", 0.213, 0.0488, 0], ["O", "4h", 0.1334, 0.8029, 0.5]], "relaxed_in": "r²SCAN", "starting_structure": "a calculated one from the Open Quantum Materials Database"}, "ground_state": {"method": "r²SCAN", "program": "our DFT code", "energy_above_hull_meV_per_atom": 0, "magnetic_order": "none"}, "notes_on_the_results": {"notes": ["VASP then ran HSE06 on three of the defect's structures and on the perfect cell, with the atoms held. Those are the states that were stable in r²SCAN or might become so, and the hybrid hasn't tested any other charge. The valence-band top is the perfect cell's highest level, moved by r²SCAN's step from its k-point to the true top, and the gap of 2.4 eV is HSE06's by our DFT code.", "The study in r²SCAN has these doubts. At a charge of −1, but for the move of the conduction-band bottom to HSE06's, electrons are bound hardly more deeply than in the perfect crystal, if at all, and may lie on the host. So that charge isn't counted. Whether a charge more negative than 0 is stable isn't known, since that turns on an energy that this method can't give. The hybrid ran only on its structures, so a level beside a charge of −1 isn't settled here either.", "As the Fermi level rises through the gap, the defect's charge seems to go from 0 to −1, then −2. (0/−1) isn't settled, and came out 1.68 eV above the valence-band top and 0.75 eV below the conduction-band bottom. (−1/−2) isn't settled, and came out 2.44 eV above the valence-band top and 0.00 eV below the conduction-band bottom. No positive state was found to be stable in the gap.", "Counting from the valence-band top, the study from r²SCAN's energies, in the same gap, has (0/−1) at 1.88 eV; (−1/−2) at 2.40 eV. Not all of that study's levels are settled.", "At a charge of −2, it has 1 O at 1.27 Å and 2 Pd at 1.86 Å, where O had 2 Pd at 2.07 Å and 3 Ca at 2.48 to 2.62 Å (of which 3 Ca are now 3.41 to 4.44 Å away), and lies 1.9 Å off the site. At a charge of −1, with one unpaired electron and 60% of the atoms' spin on two Pd, it has 1 O at 1.25 Å and 2 Pd at 1.87 Å, where O had 2 Pd at 2.07 Å and 3 Ca at 2.48 to 2.62 Å (of which 3 Ca are now 3.49 to 4.58 Å away), and lies 2.1 Å off the site, and one O atom has moved 0.8 Å away from the defect's site. At a charge of 0, it has 1 O at 1.23 Å and 2 Pd at 1.88 Å, where O had 2 Pd at 2.07 Å and 3 Ca at 2.48 to 2.62 Å (of which 3 Ca are now 3.57 to 4.72 Å away), and lies 2.2 Å off the site, and one O atom has moved 0.9 Å away from the defect's site.", "At a charge of 0, HSE06 leaves a force of 2.2 eV/Å, net of any in the perfect cell, on an atom, so that state might gain up to some tenths of an eV by relaxing.", "No run was made at a positive charge, since the search stops where PBEsol shows no level of the defect's own for more holes, so such a state isn't ruled out. That near the conduction-band bottom, and at so high a charge, (−1/−2) may not lie in the gap at all, given the error of the correction for the cell's size. Not every starting structure settled in the search for a distortion that traps a hole at a charge of −2, so a lower state at a charge of −1 may have been missed.", "At a charge of −1 and 0 it has moved so far that it is really an interstitial beside a vacancy. Only the nearest neighbours are listed, so longer bonds may be left out.", "The remaining notes are on the crystal's structure and ground state.", "In our tests on compounds of Rh, Ir, Pd, Pt or Au with oxygen or a halogen, so narrow a gap in r²SCAN was typically 45 to 65% narrower than HSE06's, which may itself be too wide."], "on_the_method": {"known_error": "Only two deep acceptors' levels were checked, which were 0.06 and 0.13 eV deeper than measured."}}, "run_times": {"this_property": ["Our DFT code, r²SCAN single point (14 atoms, 60 k-points): 8 s on 4 vCPUs (AMD EPYC).", "Our DFT code, HSE06 single point with band energies (14 atoms, 135 k-points, bands at 3 k-points): 88 s on 16 vCPUs (AMD EPYC).", "Our DFT code, r²SCAN single point with band energies (14 atoms, 135 k-points, bands at 4 k-points): 10 s on 4 vCPUs (AMD EPYC).", "Our DFT code, r²SCAN DFPT Γ-point phonons, permittivity and Born charges with their ground state (14 atoms, 120 k-points, further k-points of its own for the field's response): 54 s on 16 vCPUs (AMD EPYC).", "pydefect, finite-size charge corrections, 12 runs: 2 s each on 4 vCPUs (Intel Xeon), summing to 24 s.", "Its runs, timed or not, include those on the perfect crystal, and the semilocal search for the defect's structures."]}}